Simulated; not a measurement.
{"formula": "MgRuTaO6", "space_group": "P4_2nm", "property": "band gap and magnetic moments under pressure", "method": {"name": "r²SCAN, from cells of slightly less and more volume with the shape and atoms relaxed, at 0 K", "program": "dft", "known_error": "In our tests of r²SCAN on nine mostly stiff crystals without moments, the gap's dE/d ln V was on average 1.0 eV from the measured one and its dE/dP 7 meV per GPa, though a soft crystal's error per GPa can be many times that, and those tests say nothing of a magnet's slopes."}, "notes": ["The slopes leave out spin–orbit coupling, which can change them.", "The remaining notes are on the crystal's structure and ground state.", "The magnetic orders were compared without spin–orbit coupling, which is strong on Ru, and can change which is lowest.", "r²SCAN can choose the wrong magnetic order, or give one to a crystal that really has none."], "caution": "Some of these results are doubtful; see the notes after them.", "structure": {"cell": {"a": 4.679, "c": 9.084}, "sites": [["Mg", "2a", 0, 0, 0], ["Ru", "2a", 0, 0, 0.331], ["Ta", "2a", 0, 0, 0.6683], ["O", "4c", 0.1886, 0.1886, 0.4959], ["O", "4c", 0.199, 0.199, 0.1752], ["O", "4c", 0.2049, 0.2049, 0.8234]], "relaxed_in": "r²SCAN", "starting_structure": "a calculated one from the Alexandria database"}, "values": {"gap_slope_with_pressure_meV_per_GPa": -5.8, "gap_slope_with_log_volume_eV": 1.13, "least_direct_gap_slope_with_log_volume_eV": 0.57, "log_moment_slope_with_log_volume": 0.09, "hydrostatic_bulk_modulus_GPa": 195}, "ground_state": {"method": "r²SCAN", "program": "dft", "energy_above_hull_meV_per_atom": 35, "band_gap_eV": 1.12, "band_gap_with_spin_orbit_eV": 1.1, "magnetic_order": "antiferromagnetic"}, "notes_on_the_results": {"notes": ["With 2% less and more volume (steps of 0.02 in ln V), and the shape and atoms relaxed, in the same magnetic order, the pressure changes by +4.08 and −3.71 GPa, which is a bulk modulus of 195 GPa. Each 1% of volume changes a by 0.38% and c by 0.24%.", "The r²SCAN gap changes by −23 meV when squeezed and by +22 meV when stretched, so dE/d ln V is 1.13 eV and dE/dP is −5.8 meV per GPa.", "The least direct gap changes by −12 meV when squeezed and by +11 meV when stretched, so its dE/d ln V is 0.57 eV and its dE/dP is −2.9 meV per GPa.", "The integral of the spin density's size, which is 0.32 μB per atom, changes by −0.18% when squeezed and by +0.19% when stretched, so d ln m/d ln V is 0.09.", "A slope of under 1 eV in the volume is within the method's error, so even its sign is unsure.", "The remaining notes are on the crystal's structure and ground state.", "Without a U, the gap in r²SCAN of a compound with moments on an open d shell can be several times too narrow."]}, "run_times": {"this_property": ["r²SCAN relaxation in a fixed cell, 5 runs (36 atoms, 100 k-points, spin-polarised): from 27 s (1 step) to 65 s (6 steps) on 16 vCPUs (AMD EPYC), summing to 3.7 min.", "r²SCAN single point with band energies, 3 runs (36 atoms, 100 k-points, bands at 32 k-points, spin-polarised): 34 to 42 s each on 16 vCPUs (AMD EPYC), summing to 1.9 min.", "Together these used 89 vCPU-minutes."]}}